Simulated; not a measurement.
{"formula": "Zr2Cu", "space_group": "I4/mcm", "property": "Bader charges", "method": {"name": "r²SCAN, with Bader's analysis of the density", "program": "our DFT code", "known_error": "In our tests on over 100 crystals, our DFT code's and VASP's mean charges of an element differed by 0.01 e in the median, and by about 0.3 e at most, in perchlorates, where our DFT code's match a calculation with all the electrons."}, "notes": ["A Bader charge is not an oxidation state: in a salt it's usually smaller, and in an alloy it also counts how the atoms share the space.", "Our own script averages the atoms' charges, and gives any maximum of the density on a bond between two like atoms of a non-metal or metalloid to those atoms.", "Electrons between the atoms, as in an electride, count as an atom's unless the density has a maximum there."], "structure": {"cell": {"a": 6.743, "c": 5.017}, "sites": [["Zr", "8h", 0.158, 0.658, 0], ["Cu", "4a", 0, 0, 0.25]], "relaxed_in": "r²SCAN", "starting_structure": "a calculated one from the Alexandria database"}, "values": {"mean_charges_e": {"Zr": 0.66, "Cu": -1.3}, "mean_basin_volumes_Å3": {"Zr": 19.2, "Cu": 18.5}}, "ground_state": {"method": "r²SCAN", "program": "our DFT code", "energy_above_hull_meV_per_atom": 18, "magnetic_order": "none"}, "notes_on_the_results": {"notes": ["The remaining notes are on the crystal's structure and ground state.", "The crystal lies 18 meV per atom above another structure of this formula, a measured one (COD 1524981) in space group I4/mmm."]}, "run_times": {"this_property": ["Our DFT code, r²SCAN single point with Bader charges (6 atoms, 768 k-points): 28 s on 4 vCPUs (Intel Xeon)."]}}